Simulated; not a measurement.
{"formula": "Tl2AgBr2Cl", "space_group": "Cmc2_1", "property": "effective masses", "method": {"name": "r²SCAN+rVV10 without spin–orbit coupling or phonons, as the bare bands' conductivity masses, averaged over each edge's carriers at 300 K", "program": "The DFT code and BoltzTraP2 26.3.1", "known_error": "Without spin–orbit coupling, masses in compounds of Tl, Pb, Bi, Po or At can be far off, and in our tests on two lead chalcogenides were about four times the measured ones or more."}, "notes": ["The layers lie in the bc plane.", "A carrier's mass is the harmonic mean over directions.", "The distance to the next band is the least at one k-point, among the states within 0.1 eV of the edge.", "Spin–orbit coupling on its heavy atoms can change the masses markedly.", "Coordinates of k are in the reciprocal axes of the conventional cell.", "The remaining notes are on the crystal's structure and ground state.", "r²SCAN+rVV10 puts Cu's and Ag's filled d levels too high, so such a compound's gap is typically 1 to 2 eV too narrow, and can close.", "With spin–orbit coupling a gap in r²SCAN+rVV10 is usually too narrow, so it needn't be nearer the real one than the gap without."], "caution": "The crystal's structure or ground state is in some doubt; see the notes after the results.", "structure": {"cell": {"a": 17.955, "b": 6.467, "c": 6.395}, "sites": [["Tl", "8b", 0.166, 0.2179, 0], ["Ag", "4a", 0, 0.4013, 0.3598], ["Br", "8b", 0.1375, 0.2843, 0.5043], ["Cl", "4a", 0, 0.2199, -0.0026]], "relaxed_in": "r²SCAN+rVV10", "starting_structure": "a calculated one from the Alexandria database"}, "values": {"electron_mass_mₑ": 0.57, "electron_masses_by_direction_mₑ": {"along c": 0.35, "along b": 0.65, "along a": 1.1}, "electron_mass_within_layers_mₑ": 0.46, "electron_density_of_states_mass_mₑ": 1.5, "effective_density_of_conduction_states_at_300_K_per_cm3": 4.7e+19, "conduction_bottom_at": "near k = (0.5, 0.5, 0.42)", "distance_to_the_next_conduction_band_eV": 0.0, "hole_mass_mₑ": 1.8, "hole_masses_by_direction_mₑ": {"along b": 1.4, "along c": 1.9, "along a": 2.3}, "hole_mass_within_layers_mₑ": 1.6, "hole_density_of_states_mass_mₑ": 4.8, "effective_density_of_valence_states_at_300_K_per_cm3": 2.6e+20, "valence_top_at": "near k = (0.5, 0.5, 0.42)", "distance_to_the_next_valence_band_eV": 0.0}, "ground_state": {"method": "r²SCAN+rVV10", "program": "dft", "energy_above_hull_meV_per_atom": 62, "magnetic_order": "none"}, "notes_on_the_results": {"notes": ["The remaining notes are on the crystal's structure and ground state.", "The crystal's relaxation moved far from the starting structure."]}, "run_times": {"this_property": ["r²SCAN+rVV10 single point with band energies, 6 runs (12 atoms, 24 k-points): from 10 s (bands at 36 k-points) to 70 s (bands at 320 k-points) on 16 vCPUs, summing to 3.2 min.", "r²SCAN+rVV10 single point with band energies (12 atoms, 24 k-points, bands at 2 k-points): 14 s on 4 vCPUs (Intel Xeon).", "BoltzTraP2, band interpolation and Boltzmann transport (12 atoms, 8 bands, 710 irreducible k-points): 19 s on 4 vCPUs (AMD EPYC).", "Together these used 53 vCPU-minutes."]}}